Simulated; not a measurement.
{"formula": "Fe3Si", "space_group": "P6_3/mmc", "property": "Bader charges", "method": {"name": "r²SCAN, with Bader's analysis of the density", "program": "our DFT code", "known_error": "In our tests on over 100 crystals, our DFT code's and VASP's mean charges of an element differed by 0.01 e in the median, and by about 0.3 e at most, in perchlorates, where our DFT code's match a calculation with all the electrons."}, "notes": ["A Bader charge is not an oxidation state: in a salt it's usually smaller, and in an alloy it also counts how the atoms share the space.", "Our own script averages the atoms' charges, and gives any maximum of the density on a bond between two like atoms of a non-metal or metalloid to those atoms.", "Electrons between the atoms, as in an electride, count as an atom's unless the density has a maximum there.", "The remaining notes are on the crystal's structure and ground state.", "r²SCAN puts the magnetic metals Cr, Fe and Co too low in energy beside many of their compounds, so one that has been made can seem unstable, most of all where that element is among its competing phases.", "r²SCAN can give a metal moments that are too large, or that the real one lacks, and can choose the wrong order."], "caution": "The crystal's structure or ground state is in some doubt; see the notes after the results.", "structure": {"cell": {"a": 5.047, "c": 4.154}, "sites": [["Fe", "6h", 0.8352, 0.6704, 0.25], ["Si", "2c", "1/3", "2/3", 0.25]], "relaxed_in": "r²SCAN", "starting_structure": "a calculated one from the Open Quantum Materials Database"}, "values": {"mean_charges_e": {"Fe": 0.11, "Si": -0.33}, "mean_basin_volumes_Å3": {"Fe": 10.8, "Si": 13.5}}, "ground_state": {"method": "r²SCAN", "program": "our DFT code", "energy_above_hull_meV_per_atom": 60, "magnetic_order": "ferromagnetic"}, "notes_on_the_results": {"notes": ["The remaining notes are on the crystal's structure and ground state.", "The search of magnetic orders also led to another form, with space group Cmcm and 11.51 Å³ per atom, which is 26 meV per atom lower.", "The crystal lies 60 meV per atom above another structure of this formula, one from our own calculations in space group Pm-3n.", "Another structure of this formula, a measured one (COD 9015475) in space group Fm-3m, lies 44 meV per atom below the crystal."]}, "run_times": {"this_property": ["Our DFT code, r²SCAN single point with Bader charges (8 atoms, 1,200 k-points, spin-polarised): 57 s on 4 vCPUs (AMD EPYC)."]}}